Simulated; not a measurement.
{"formula": "Rb2Pd3ThS6", "space_group": "Fmmm", "property": "relaxed structure and formation energy", "method": {"name": "r²SCAN+rVV10", "program": "our DFT code"}, "notes": ["A learned potential took the relaxation's first steps, and DFT finished it. No distortion of lower symmetry was looked for, except any that an order of spins or orbitals brings, so the crystal may be unstable against one.", "The values with spin–orbit coupling rest on a further run, with no atom moved. All the others leave it out. In our tests on ThN and ThTe, the coupling raised the formation energy by 0.01 eV per atom in our DFT code, but by 0.06 and 0.03 in VASP.", "The hull is built from a list of measured and predicted phases of these elements, in the same method. Most of those were relaxed by a learned potential and then loosely by DFT, which in a few left the potential's cell as it was.", "In our tests the cohesive energies of 22 transition metals missed by 0.4 eV per atom on average, and a compound carries its elements' errors in proportion.", "In our tests the cohesive energies of Th to Cm missed by up to 1 eV per atom.", "A label such as Rb1 counts that element's sites, in the structure's order.", "The formation energy is relative to bcc Rb, fcc Pd (ferromagnetic in r²SCAN+rVV10, unlike the real metal; the moments lower that metal by about 10 meV per Pd atom), fcc Th and orthorhombic S₈.", "Our list of phases has no other structure of this formula, so none was compared.", "Thorium has no stable isotope, so this crystal is radioactive.", "The gap in r²SCAN+rVV10 is typically 20 to 30% too narrow, by our tests."], "values": {"formation_energy_eV_per_atom": -1.231, "energy_above_hull_meV_per_atom": 0, "cohesive_energy_eV_per_atom": 4.55, "band_gap_eV": 1.38, "gap_is_direct": false, "least_direct_gap_eV": 1.45, "density_g_per_cm3": 5.03, "volume_Å3_per_atom": 25.15, "magnetic_order": "none", "formation_energy_with_spin_orbit_eV_per_atom": -1.23, "band_gap_with_spin_orbit_eV": 1.38, "least_direct_gap_with_spin_orbit_eV": 1.44, "dimensions_of_bonding": 3, "is_polar": false, "nearest_neighbours_Å": {"Pd–S": 2.35, "Th–S": 2.8, "Rb–S": 3.28}, "neighbours": {"Rb1": "8 S at 3.28 Å", "Rb2": "10 S (2 at 3.60, 4 at 3.66 and 4 at 3.67 Å)", "Pd1 and Pd2": "4 S at 2.35 to 2.36 Å, 2 Pd at 3.09 to 3.14 Å and 2 Th at 3.38 to 3.41 Å [PdS₄ square, angles 86 to 93°]", "Th": "6 S (4 at 2.80 and 2 at 2.83 Å) and 6 Pd (4 at 3.38 and 2 at 3.41 Å) [distorted ThS₆ trigonal prism]", "S1 and S2": "2 Pd at 2.35 to 2.36 Å (82 to 83° apart), 1 Th at 2.80 to 2.83 Å and 3 Rb at 3.28 to 3.67 Å"}, "lowest_mixture_of_other_formulas": [{"formula": "Rb2Pd3S4", "space_group": "Fddd", "share_of_atoms": 0.75, "formation_energy_eV_per_atom": -0.852, "structure_is_from": "the Materials Project"}, {"formula": "ThS2", "space_group": "Pnma", "share_of_atoms": 0.25, "formation_energy_eV_per_atom": -2.329, "structure_is_from": "the Materials Project"}], "energy_above_that_mixture_meV_per_atom": -9}, "structure": {"cell": {"a": 9.881, "b": 14.28, "c": 17.113}, "sites": [["Rb", "8f", 0.25, 0.25, 0.25], ["Rb", "8h", 0, 0.2038, 0], ["Pd", "8g", 0.3196, 0, 0], ["Pd", "16n", 0.1587, 0, 0.1551], ["Th", "8i", 0, 0, 0.3321], ["S", "16m", 0, 0.1129, 0.1961], ["S", "32p", 0.1976, 0.1137, 0.4014]], "relaxed_in": "r²SCAN+rVV10", "before_relaxation": {"source": "a guess, made by putting other elements into another crystal's structure, and relaxing or resizing it with learned potentials", "space_group": "Fmmm", "cell": {"a": 9.961, "b": 14.531, "c": 17.237}, "sites": [["Rb", "8f", 0.25, 0.25, 0.25], ["Rb", "8h", 0, 0.2024, 0], ["Pd", "8g", 0.3169, 0, 0], ["Pd", "16n", 0.158, 0, 0.1561], ["Th", "8i", 0, 0, 0.333], ["S", "16m", 0, 0.1108, 0.1983], ["S", "32p", 0.1985, 0.1112, 0.4009]]}}, "notes_on_the_results": {"notes": ["Through its 4 S, each Pd shares edges with 2 Pd and 2 Th. Through its 6 S, Th shares edges with 6 Pd. That count leaves out Rb.", "The relaxed crystal is itself among the listed phases, one built by analogy with a form of Rb₂Pd₃US₆.", "No moments survive from a start with parallel spins.", "The band gap is indirect, from a point near k = (0.67, 0, 0) to the zone-boundary point k = (0, 1, 1). At their nearest, the two edges' k-points lie 0.21 Å⁻¹ apart. The least direct gap lies at a point near k = (0.88, 0, 0). Here k is in the reciprocal axes of the conventional cell."], "on_the_method": {"known_error": "On compounds with a large volume per atom in our tests, it missed measured formation enthalpies by 0.06 eV per atom and volumes by 1.7% on average. Its competing phases and elements may have used any of our builds. Put on one zero, their energies agreed within 0.13 meV per atom in nine of ten, but about one magnetic run in fifty ended in another state."}}, "run_times": {"relaxation_and_ground_state": ["The learned potential PET-MAD, first guess at the structure, which DFT may not use (24 atoms): 13 s on 4 vCPUs (AMD EPYC).", "Our DFT code, r²SCAN+rVV10 single point, 2 runs (24 atoms, 16 k-points): 20 s and 33 s (spin-polarised) on 4 vCPUs (Intel Xeon).", "Our DFT code, r²SCAN+rVV10 single point (24 atoms, 72 k-points): 19 s on 16 vCPUs (Intel Xeon).", "Our DFT code, r²SCAN+rVV10 relaxation (24 atoms, 16 k-points, 5 steps): 19 s on 16 vCPUs (Intel Xeon).", "Our DFT code, r²SCAN+rVV10 single point with band energies, 3 runs (24 atoms, 16 k-points): from 17 s (bands at 13 k-points) to 24 s (bands at 49 k-points) on 16 vCPUs (Intel Xeon), summing to 65 s.", "Our DFT code, r²SCAN+rVV10+SOC single point with band energies (24 atoms, 16 k-points, bands at 12 k-points): 76 s on 16 vCPUs (Intel Xeon).", "Together these used 52 vCPU-minutes."]}}